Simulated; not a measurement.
{"series": "Loss of an alkene from NEtMe in M(NEtMe)5, in the gas", "what_changes": "the central atom, M", "about": "These values are gathered from the members' own records, and the series may have further members that aren't given here. A pair of members is compared in the methods that have both. The methods disagree on it if two put it in opposite orders, each by more than any stated margin, and it's otherwise too close to tell if one is within that margin. Signs are counted likewise. A percentage is null where the mean size is within the margin. Agreement between methods doesn't show that they're right.", "quantities": [{"quantity": "the reaction's enthalpy at 298 K, in kJ/mol", "methods_and_checks": ["Single points, in Gaussian bases, on PBE0-D3(BJ) structures, with shared vibrational and spin–orbit terms. CCSD(T) is in a triple-zeta basis, with MP2's correction to quadruple zeta. A member may never have been made. The check that follows covers only the members that are marked as within it. On 16 measured enthalpies of reductive elimination (of H2, CH4, SiH4 or a halogen, mostly from groups 13 and 14), ωB97M-V is off by a mean of 11 kJ/mol (3.7%), and passes the marks that were set beforehand."], "members": [{"member": "Nb(NEtMe)5", "ωB97M-V": 71.8, "PBE0-D3(BJ)": 82.8, "r²SCAN-D4": 74.6, "ωB97M(2)": 76.0}, {"member": "Ta(NEtMe)5", "ωB97M-V": 71.7, "PBE0-D3(BJ)": 81.5, "r²SCAN-D4": 72.9, "ωB97M(2)": 75.8}, {"member": "Mo(NEtMe)5", "ωB97M-V": 65.2, "PBE0-D3(BJ)": 77.5, "r²SCAN-D4": 68.5, "ωB97M(2)": 67.2}, {"member": "W(NEtMe)5", "ωB97M-V": 70.9, "PBE0-D3(BJ)": 82.7, "r²SCAN-D4": 74.4, "ωB97M(2)": 73.4}], "agreement": {"margin": 4.0, "all methods": {"on_each_member's_sign": {"agree": 4, "disagree": 0}, "on_each_pair's_order": {"agree": 2, "disagree": 0, "too_close_to_tell": 4}}, "PBE0-D3(BJ) against ωB97M-V": {"on_each_member's_sign": {"agree": 4, "disagree": 0}, "on_each_pair's_order": {"agree": 2, "disagree": 0, "too_close_to_tell": 4}, "mean_difference": 11.2, "mean_absolute_difference_as_percent_of_the_mean_size": 16.1, "mean_absolute_difference_in_changes_between_members_as_percent_of_their_mean_size": null}, "r²SCAN-D4 against ωB97M-V": {"on_each_member's_sign": {"agree": 4, "disagree": 0}, "on_each_pair's_order": {"agree": 3, "disagree": 0, "too_close_to_tell": 3}, "mean_difference": 2.7, "mean_absolute_difference_as_percent_of_the_mean_size": 3.9, "mean_absolute_difference_in_changes_between_members_as_percent_of_their_mean_size": null}, "ωB97M(2) against ωB97M-V": {"on_each_member's_sign": {"agree": 4, "disagree": 0}, "on_each_pair's_order": {"agree": 3, "disagree": 0, "too_close_to_tell": 3}, "mean_difference": 3.2, "mean_absolute_difference_as_percent_of_the_mean_size": 4.6, "mean_absolute_difference_in_changes_between_members_as_percent_of_their_mean_size": null}}}, {"quantity": "the saddle point's enthalpy over the separate reactants at 298 K, in kJ/mol", "methods_and_checks": ["Single points, in Gaussian bases, on PBE0-D3(BJ) structures, with shared vibrational and spin–orbit terms. CCSD(T) is in a triple-zeta basis, with MP2's correction to quadruple zeta. A member may never have been made. The check that follows covers only the members that are marked as within it. A check on 9 measured activation energies (of β-hydride elimination from alkyls of B, Al and Ga, and of the decay of SiH4, Si2H6 and GeH4) missed its marks, as only 5 gave a saddle in PBE0. With ωB97M-V added for such saddles, 9 of the same cases give one, and ωB97M-V is off by a mean of 10 kJ/mol (6.3%), and most on Si2H6, whose saddle lies under its products. Its changes between like molecules are 83% off, and too few are clear for a verdict."], "members": [{"member": "Nb(NEtMe)5", "ωB97M-V": 293.7, "PBE0-D3(BJ)": 282.2, "r²SCAN-D4": 274.6, "ωB97M(2)": 290.7}, {"member": "Ta(NEtMe)5", "ωB97M-V": 266.4, "PBE0-D3(BJ)": 258.9, "r²SCAN-D4": 254.3, "ωB97M(2)": 268.0}, {"member": "Mo(NEtMe)5", "ωB97M-V": 270.1, "PBE0-D3(BJ)": 255.6, "r²SCAN-D4": 243.7, "ωB97M(2)": 263.7}, {"member": "W(NEtMe)5", "ωB97M-V": 234.9, "PBE0-D3(BJ)": 227.0, "r²SCAN-D4": 223.5, "ωB97M(2)": 236.1}], "agreement": {"margin": 4.0, "all methods": {"on_each_member's_sign": {"agree": 4, "disagree": 0}, "on_each_pair's_order": {"agree": 5, "disagree": 0, "too_close_to_tell": 1}}, "PBE0-D3(BJ) against ωB97M-V": {"on_each_member's_sign": {"agree": 4, "disagree": 0}, "on_each_pair's_order": {"agree": 5, "disagree": 0, "too_close_to_tell": 1}, "mean_difference": -10.4, "mean_absolute_difference_as_percent_of_the_mean_size": 3.9, "mean_absolute_difference_in_changes_between_members_as_percent_of_their_mean_size": 13.7}, "r²SCAN-D4 against ωB97M-V": {"on_each_member's_sign": {"agree": 4, "disagree": 0}, "on_each_pair's_order": {"agree": 5, "disagree": 0, "too_close_to_tell": 1}, "mean_difference": -17.2, "mean_absolute_difference_as_percent_of_the_mean_size": 6.5, "mean_absolute_difference_in_changes_between_members_as_percent_of_their_mean_size": 28.9}, "ωB97M(2) against ωB97M-V": {"on_each_member's_sign": {"agree": 4, "disagree": 0}, "on_each_pair's_order": {"agree": 5, "disagree": 0, "too_close_to_tell": 1}, "mean_difference": -1.65, "mean_absolute_difference_as_percent_of_the_mean_size": 1.1, "mean_absolute_difference_in_changes_between_members_as_percent_of_their_mean_size": 15.7}}}]}